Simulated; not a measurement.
{"formula": "LaPdIn", "space_group": "Pnma", "property": "plasma frequency and Fermi velocity", "method": {"name": "r²SCAN", "program": "The DFT code and BoltzTraP2 26.3.1", "known_error": "In our tests on 28 metals, its plasma frequencies missed the measured ones by 13% in the median and were mostly too high, most of all in the magnets Fe and FeSn, at 1.7 and 2.6 times the measured."}, "notes": ["BoltzTraP2 interpolated the bands from 2196 irreducible k-points. The sums over the Fermi surface are at 300 K, without spin–orbit coupling. The plasma frequency is Drude's, unscreened. All electrons are taken to have one mean free path λ, which isn't calculated. Correlations that make electrons heavier are left out."], "structure": {"cell": {"a": 7.363, "b": 4.706, "c": 8.356}, "sites": [["La", "4c", 0.0451, 0.25, 0.1788], ["Pd", "4c", 0.2613, 0.25, 0.8839], ["In", "4c", 0.1421, 0.25, 0.5641]], "relaxed_in": "r²SCAN", "starting_structure": "a calculated one from the Open Quantum Materials Database"}, "values": {"plasma_frequency_eV": 2.61, "rms_fermi_velocity_1e5_m_per_s": 3.53, "resistivity_times_mean_free_path_1e-16_ohm_m2": 28.3, "lowest_plasma_frequency_eV": 2.34, "highest_plasma_frequency_eV": 2.85, "resistivity_times_mean_free_path_along_best_axis_1e-16_ohm_m2": 25.0, "resistivity_times_mean_free_path_along_worst_axis_1e-16_ohm_m2": 31.0}, "ground_state": {"method": "r²SCAN", "program": "dft", "energy_above_hull_meV_per_atom": 12, "magnetic_order": "none"}, "notes_on_the_results": {"notes": ["The plasma frequency is 2.85 eV along b, 2.62 along a and 2.34 along c, with a root mean square of 2.61. On their own k-mesh, these sums have 0.51 states per eV and atom at the Fermi level.", "The resistivity times λ is 25.0 × 10⁻¹⁶ Ω m² along b, 29.4 along a and 31.0 along c, with a harmonic mean of 28.3.", "The remaining notes are on the crystal's structure and ground state.", "The crystal lies 12 meV per atom above another structure of this formula, one from OQMD in space group P-62m."]}, "run_times": {"this_property": ["r²SCAN single point with band energies, 10 runs (12 atoms, 168 k-points): from 9 s (bands at 60 k-points) to 42 s (bands at 1,098 k-points) on 16 vCPUs, summing to 4.3 min.", "BoltzTraP2, band interpolation and Boltzmann transport, 5 runs (12 atoms, 8 bands): from 3 s (60 irreducible k-points) to 35 s (2,196 irreducible k-points) on 4 vCPUs (AMD EPYC), summing to 55 s.", "Together these used 72 vCPU-minutes."]}}